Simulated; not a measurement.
{"formula": "FrAm2Ta3O10", "space_group": "P4/mmm", "property": "Bader charges", "method": {"name": "r²SCAN, with Bader's analysis of the density", "program": "our DFT code", "known_error": "In our tests on over 100 crystals, our DFT code's and VASP's mean charges of an element differed by 0.01 e in the median, and by about 0.3 e at most, in perchlorates, where our DFT code's match a calculation with all the electrons."}, "notes": ["Sites are numbered by element in the order of the structure's list, and are given only where an element's atoms differ by 0.05 e or more.", "A Bader charge is not an oxidation state: in a salt it's usually smaller, and in an alloy it also counts how the atoms share the space.", "Our own script averages the atoms' charges, and gives any maximum of the density on a bond between two like atoms of a non-metal or metalloid to those atoms.", "Electrons between the atoms, as in an electride, count as an atom's unless the density has a maximum there.", "The values leave out spin–orbit coupling.", "The remaining notes are on the crystal's structure and ground state.", "Nearly all the compounds of Am and Fr from which the hull is built are copies of like elements' compounds, so a missing competing phase is likelier than usual.", "A partly filled 5f shell has several states in r²SCAN, and a calculation can end in one that is up to 0.1 eV per atom above the lowest, with another gap and another ranking of the magnetic orders. In our tests against measurement, r²SCAN bound trivalent americium too weakly, by about 0.8 eV for each Am atom, and tetravalent by 0.4. So it can make americium divalent where it really isn't.", "The ground state's moments on americium are the spins alone, without the orbital moments that spin–orbit coupling brings. In trivalent americium, the usual kind, the orbital moment cancels the spin, so americium may really have no moment.", "r²SCAN puts the filled 5f levels of americium too high and the empty ones too low, which can close a gap.", "Without a U, r²SCAN can turn an insulating oxide or halide with moments into a metal.", "r²SCAN can give a metal moments that are too large, or that the real one lacks, and can choose the wrong order."], "structure": {"cell": {"a": 3.953, "c": 15.511}, "sites": [["Fr", "1a", 0, 0, 0], ["Am", "2g", 0, 0, 0.3572], ["Ta", "1d", 0.5, 0.5, 0.5], ["Ta", "2h", 0.5, 0.5, 0.223], ["O", "2e", 0, 0.5, 0.5], ["O", "2h", 0.5, 0.5, 0.1087], ["O", "2h", 0.5, 0.5, 0.3728], ["O", "4i", 0, 0.5, 0.249]], "relaxed_in": "r²SCAN", "starting_structure": "a guess, made by putting other elements into another crystal's structure, with its cell estimated from like compounds, by learned potentials and a fit to DFT's volumes"}, "values": {"mean_charges_e": {"Fr": 0.91, "Am": 1.72, "Ta": 2.91, "O": -1.31}, "charges_of_unlike_sites_e": {"O1": -1.35, "O2": -1.16, "O3": -1.37, "O4": -1.33}, "mean_basin_volumes_Å3": {"Fr": 37.7, "Am": 18.8, "Ta": 9.4, "O": 13.9}}, "ground_state": {"method": "r²SCAN", "program": "our DFT code", "energy_above_hull_meV_per_atom": 0, "magnetic_order": "antiferromagnetic"}, "notes_on_the_results": {"notes": ["The remaining notes are on the crystal's structure and ground state.", "Spin–orbit coupling takes the ground state's density of states at the Fermi level from 0.23 to 0.18 per eV per atom."]}, "run_times": {"this_property": ["Our DFT code, r²SCAN single point with Bader charges (32 atoms, 196 k-points, spin-polarised): 36 s on 16 vCPUs (AMD EPYC)."]}}